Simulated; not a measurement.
{"formula": "CdV2O4", "space_group": "I4_1/a", "property": "relaxed structure and formation energy", "method": {"name": "r²SCAN+U (U = 1 eV on V)", "program": "dft", "known_error": "On oxides and halides with a U in our tests, it missed measured formation enthalpies by 0.03 eV per atom and volumes by 1% on average. Its competing phases and elements may have used one too. Put on one zero, their energies agreed within 0.13 meV per atom in nine of ten, but about one magnetic run in fifty ended in another state."}, "notes": ["A learned potential took the relaxation's first steps, and DFT finished it. No distortion of lower symmetry was looked for, except any that an order of spins or orbitals brings, so the crystal may be unstable against one.", "The hull is built from a list of measured and predicted phases of these elements, in the same method. Most of those were relaxed by a learned potential and then loosely by DFT, which in a few left the potential's cell as it was.", "The energies of the metals with a U, and of O₂, F₂ and Cl₂, each have a shift that is fitted to measured formation enthalpies.", "The formation energy is relative to hcp Cd, V's fitted energy and O₂'s fitted energy.", "Its gap is called direct or indirect in the zone of the magnetic cell, which is twice as large as the crystal's primitive cell and folds its bands.", "In our tests on oxides, the gap in r²SCAN with a U missed measured ones by 0.5 eV on average, and was about as often too wide as too narrow.", "r²SCAN+U can choose the wrong magnetic order, or give one to a crystal that really has none.", "With a U, an order of the d orbitals can distort a crystal far more than it really does."], "caution": "Some of these results are doubtful; see the notes after them.", "values": {"formation_energy_eV_per_atom": -2.202, "energy_above_hull_meV_per_atom": 0, "band_gap_eV": 1.41, "gap_is_direct": false, "least_direct_gap_eV": 1.43, "density_g_per_cm3": 5.59, "volume_Å3_per_atom": 11.8, "magnetic_order": "antiferromagnetic", "kind_of_order_is_decided_in_this_method": false, "net_moment_μB_per_formula_unit": 0.0, "dimensions_of_bonding": 3, "is_polar": false, "nearest_neighbours_Å": {"V–O": 2.01, "Cd–O": 2.15}, "neighbours": {"Cd": "4 O at 2.15 Å [CdO₄ tetrahedron]", "V": "6 O (4 at 2.01 and 2 at 2.10 Å) [VO₆ octahedron, angles 80 to 100°]", "O": "3 V (2 at 2.01 and 1 at 2.10 Å) and 1 Cd at 2.15 Å"}, "shortest_distances_of_other_pairs_Å": {"V–V": 3.06, "Cd–V": 3.55, "Cd–Cd": 3.77}, "lowest_mixture_of_other_formulas": [{"formula": "V2O3", "space_group": "C2/c", "share_of_atoms": 0.476, "formation_energy_eV_per_atom": -2.517, "structure_is_from": "the Materials Project"}, {"formula": "CdVO3", "space_group": "Pnma", "share_of_atoms": 0.476, "formation_energy_eV_per_atom": -2.062, "structure_is_from": "the Materials Project"}, {"formula": "Cd", "share_of_atoms": 0.048}], "energy_above_that_mixture_meV_per_atom": -22}, "measured": ["Measured at an unlisted temperature, in space group Fd-3m: a = 8.695 Å (Reuter et al., Zeitschrift für anorganische und allgemeine Chemie, 1969; COD 9012330). The relaxed volume is 0.5% larger. The relaxed crystal is less symmetric than the measured one: its cell's shape differs by strains of up to 2.4%, and its atoms are displaced by up to 0.07 Å.", "Measured on CdV2O4 (Fd-3m): density 5500 kg/m³.", "Measured on V2CdO4 (Fd-3m): volume 11.74 Å³/atom (diffraction)."], "structure": {"origin_choice": 2, "cell": {"a": 6.232, "c": 8.508}, "sites": [["Cd", "4a", 0, 0.25, 0.125], ["V", "8d", 0, 0, 0.5], ["O", "16f", 0.0096, 0.0369, 0.735]], "relaxed_in": "r²SCAN+U (U = 1 eV on V)", "before_relaxation": {"source": "a measured one from the Crystallography Open Database", "space_group": "Fd-3m", "origin_choice": 2, "cell": {"a": 8.695}, "sites": [["Cd", "8a", 0.125, 0.125, 0.125], ["V", "16d", 0.5, 0.5, 0.5], ["O", "32e", 0.269, 0.269, 0.269]]}}, "notes_on_the_results": {"notes": ["The lowest orders lie so close that the rougher and the final runs rank them differently, so the kind of order isn't decided.", "The crystal's relaxation began in space group Fd-3m with 14 atoms in the primitive cell, and didn't keep that symmetry.", "Through its 4 O, Cd shares corners with 12 V. Through its 6 O, V shares edges with 6 V, and corners with 6 Cd.", "No other structure of this formula was found to lie lower.", "Occupations of the d shells' natural orbitals, out of 1 for each spin, with U = 1 eV on V: V, majority 0.98, 0.97, 0.28, 0.22, 0.14 and minority 0.23, 0.20, 0.10, 0.07 × 2.", "The electrons with a U may settle in several states, and this is the lowest that a search found in this cell. The orbitals with a U have less symmetry than the starting structure, and the atoms were free to follow."]}, "run_times": {"relaxation_and_ground_state": ["r²SCAN+U single point, 2 runs (14 atoms, 4×4×4 k-mesh, spin-polarised): 14 s to 6.8 min each on 4 vCPUs (AMD EPYC).", "r²SCAN+U search for the lowest filling of the orbitals, 3 runs (spin-polarised, light settings): from 37 s (28 atoms, 8 k-points) to 5.1 min (14 atoms, 16 k-points) on 4 vCPUs (AMD EPYC), summing to 9.6 min.", "r²SCAN+U single point, 13 runs: from 8 s (14 atoms, 4×4×4 k-mesh, light settings) to 2.2 min (14 atoms, 4×4×4 k-mesh, spin-polarised) on 4 vCPUs (AMD EPYC), summing to 6.6 min.", "r²SCAN+U single point, 3 runs (28 atoms, 32 k-points, spin-polarised, light settings): 12 to 19 s each on 16 vCPUs (AMD EPYC), summing to 47 s.", "r²SCAN+U relaxation (14 atoms, 4×4×4 k-mesh, spin-polarised, 10 steps): 88 s on 4 vCPUs (AMD EPYC).", "r²SCAN+U relaxation, 5 runs (spin-polarised): from 11 s (14 atoms, 6×6×6 k-mesh, 2 steps) to 45 s (14 atoms, 60 k-points, 9 steps) on 16 vCPUs (AMD EPYC), summing to 2.9 min.", "r²SCAN+U single point with band energies, 3 runs (28 atoms, 108 k-points, spin-polarised): from 32 s (bands at 15 k-points) to 69 s (bands at 85 k-points) on 16 vCPUs (AMD EPYC), summing to 2.7 min.", "Together these used 3.3 vCPU-hours."]}}